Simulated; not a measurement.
{"formula": "Cs2La2Ti3O10", "space_group": "Fmm2", "property": "relaxed structure and formation energy", "method": {"name": "r²SCAN", "program": "dft", "known_error": "On oxides and halides in our tests, it missed measured formation enthalpies by 0.07 eV per atom and volumes by 1% on average. Its competing phases and elements may have used any of our builds. Put on one zero, their energies agreed within 0.13 meV per atom in nine of ten, but about one magnetic run in fifty ended in another state."}, "notes": ["A learned potential took the relaxation's first steps, and DFT finished it. No distortion of lower symmetry was looked for, except any that an order of spins or orbitals brings, so the crystal may be unstable against one.", "The hull is built from a list of measured and predicted phases of these elements, in the same method. Most of those were relaxed by a learned potential and then loosely by DFT, which in a few left the potential's cell as it was.", "In our tests the cohesive energies of 22 transition metals missed by 0.4 eV per atom on average, and a compound carries its elements' errors in proportion.", "A label such as Ti1 counts that element's sites, in the structure's order.", "The formation energy is relative to bcc Cs, double hcp La, ω-Ti (lower in r²SCAN than its usual form) and O₂ molecules.", "The gap in r²SCAN is typically 20 to 30% too narrow, by our tests."], "values": {"formation_energy_eV_per_atom": -3.276, "energy_above_hull_meV_per_atom": 3, "cohesive_energy_eV_per_atom": 6.32, "band_gap_eV": 2.48, "gap_is_direct": false, "least_direct_gap_eV": 2.71, "density_g_per_cm3": 5.67, "volume_Å3_per_atom": 14.6, "magnetic_order": "none", "dimensions_of_bonding": 3, "is_polar": false, "nearest_neighbours_Å": {"Ti–O": 1.75, "La–O": 2.53, "Cs–O": 2.87}, "neighbours": {"Cs": "9 O (4 at 2.87, 4 at 3.47 and 1 at 3.68 Å)", "La": "12 O at 2.53 to 2.93 Å [LaO₁₂ cuboctahedron]", "Ti1": "6 O (2 at 1.90, 2 at 1.93 and 2 at 2.00 Å) [TiO₆ octahedron]", "Ti2": "6 O (1 at 1.75 and 5 at 1.99 to 2.21 Å) [TiO₆ octahedron, uneven bonds, angles 79 to 101°]", "O1": "2 Ti at 1.90 and 2.21 Å (177° apart) and 4 La (1 at 2.72, 2 at 2.78 and 1 at 2.84 Å)", "O2": "1 Ti at 1.75 Å and 5 Cs (4 at 2.87 and 1 at 3.68 Å)", "O3": "2 Ti at 1.93 and 2.00 Å (177° apart) and 4 La (2 at 2.85 and 2 at 2.93 Å)", "O4": "2 Ti at 1.99 and 2.00 Å (158° apart) and 2 La at 2.53 and 2.56 Å"}, "shortest_distances_of_other_pairs_Å": {"La–Ti": 3.4, "Cs–Ti": 3.72, "Cs–Cs": 3.92, "La–La": 3.92, "Ti–Ti": 3.92}, "lowest_mixture_of_other_formulas": [{"formula": "La2Ti2O7", "space_group": "P2_1", "share_of_atoms": 0.647, "formation_energy_eV_per_atom": -3.639, "structure_is_from": "the Materials Project"}, {"formula": "Cs2TiO3", "space_group": "Cmce", "share_of_atoms": 0.353, "formation_energy_eV_per_atom": -2.618, "structure_is_by_analogy": true}], "energy_above_that_mixture_meV_per_atom": 3}, "structure": {"cell": {"a": 5.544, "b": 32.296, "c": 5.546}, "sites": [["Cs", "8c", 0, 0.2044, 0], ["La", "8c", 0, 0.0656, 0.005], ["Ti", "4a", 0, 0, 0.5032], ["Ti", "8c", 0, 0.1275, 0.5011], ["O", "8c", 0, 0.0589, 0.4941], ["O", "8c", 0, 0.1815, 0.4997], ["O", "8d", 0.2479, 0, 0.2423], ["O", "16e", 0.2495, 0.1159, 0.7496]], "relaxed_in": "r²SCAN", "before_relaxation": {"source": "a guess, made by putting other elements into another crystal's structure, and relaxing or resizing it with learned potentials", "space_group": "Fmm2", "cell": {"a": 5.537, "b": 32.156, "c": 5.553}, "sites": [["Cs", "8c", 0, 0.2054, 0], ["La", "8c", 0, 0.0657, 0.0065], ["Ti", "4a", 0, 0, 0.5032], ["Ti", "8c", 0, 0.128, 0.5017], ["O", "8c", 0, 0.0592, 0.4881], ["O", "8c", 0, 0.1824, 0.4988], ["O", "8d", 0.2459, 0, 0.2346], ["O", "16e", 0.2492, 0.1163, 0.7475]]}}, "notes_on_the_results": {"notes": ["The crystal's structure is within 0.1 Å of space group I4/mmm.", "Through its 12 O, La shares faces with 5 La and 8 Ti, and corners with 8 La. Through its 6 O, Ti1 shares faces with 8 La, and corners with 6 Ti (Ti–O–Ti 177°). Through its 6 O, Ti2 shares faces with 4 La, and corners with 5 Ti (Ti–O–Ti 158 to 177°). That count leaves out Cs.", "The strongest bonds, judged by their lengths, form a three-dimensional network, which would be layers without the Cs–O bonds of 3.68 Å or more.", "No moments survive from a start with parallel spins.", "The band gap is indirect, from the zone-boundary point k = (1, 0, 0) to Γ. The least direct gap lies at the zone-boundary point k = (0, 1, 0). Here k is in the reciprocal axes of the conventional cell."]}, "run_times": {"relaxation_and_ground_state": ["The learned potential PET-MAD, first guess at the structure, which DFT may not use (17 atoms): 15 s on 4 vCPUs (AMD EPYC).", "r²SCAN single point (17 atoms, 40 k-points, spin-polarised): 24 s on 4 vCPUs (Intel Xeon).", "r²SCAN relaxation (17 atoms, 40 k-points, 9 steps): 40 s on 4 vCPUs (Intel Xeon).", "r²SCAN relaxation (17 atoms, 200 k-points, 2 steps): 18 s on 16 vCPUs (Intel Xeon).", "r²SCAN single point with band energies (17 atoms, 40 k-points, bands at 64 k-points): 11 s on 16 vCPUs (Intel Xeon).", "r²SCAN single point with band energies (17 atoms, 40 k-points, bands at 13 k-points): 21 s on 4 vCPUs (Intel Xeon).", "Together these used 14 vCPU-minutes."]}}